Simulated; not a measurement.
{"formula": "Cs2CdCl4", "space_group": "I4/mmm", "property": "lattice thermal conductivity", "of": {"temperature_K": 600}, "method": {"name": "the phonons' Boltzmann equation with three-phonon, four-phonon and isotope scattering, and wave-like tunnelling between branches, on forces from r²SCAN+rVV10", "program": "The DFT code, phono3py 4.13 and FourPhonon 1.3, with our own scripts for the force constants", "known_error": "In our tests near 300 K, some in PBEsol, crystals that were too anharmonic for this method or had imaginary modes came out at 0.3 to 4 times the measured value."}, "notes": ["An element's sites are numbered in the order in which the structure lists them.", "Wavevectors q are in the reciprocal axes of the conventional cell.", "The remaining notes are on the crystal's structure and ground state.", "The gap of a halide in r²SCAN+rVV10 is typically 25 to 35% too narrow, by our tests."], "caution": "Some of these results are doubtful; see the notes after them.", "structure": {"cell": {"a": 5.232, "c": 16.853}, "sites": [["Cs", "4e", 0, 0, 0.358], ["Cd", "2a", 0, 0, 0], ["Cl", "4c", 0, 0.5, 0], ["Cl", "4e", 0, 0, 0.1545]], "relaxed_in": "r²SCAN+rVV10", "starting_structure": "a measured one from the Crystallography Open Database"}, "values": {"conductivity_W_per_m_K": null}, "ground_state": {"method": "r²SCAN+rVV10", "program": "dft", "energy_above_hull_meV_per_atom": 0, "magnetic_order": "none"}, "notes_on_the_results": {"notes": ["The conductivity isn't settled, since in displacements as large as thermal motion's at 600 K the cubic forces are 44.3% of the harmonic ones, and we trust force constants of the lattice at rest only up to 30%. The fitted force constants give no imaginary phonon.", "Its phonons' widths are on average 23.3% of their frequencies, counting none as over 100%, where we trust this perturbation theory only up to 8%. Without four-phonon scattering, whose calculated rates are unsure once they are so high, the mean width would be 15.0%. The solution itself came to 0.40 W/(m K), as a mean over directions. That and the figures below may be far off, and count as no values. In our tests, crystals that were too anharmonic mostly came out at 0.4 to 0.9 times their measured conductivities, but CuI at 4 times. The force constants were fitted to the forces in 98 randomly displaced supercells, with Born charges found by perturbation theory with r²SCAN.", "By direction, the solution came to 0.42 W/(m K) in the plane of a and b, and 0.36 along c.", "The heat capacity is 1.25 MJ/(m³ K). In displacements as large as classical thermal motion's, the cubic forces are 44% of the harmonic ones. The strongest bonds set that figure, which says little of a loosely held atom. Over all the modes, most of which carry little heat, the phonons' widths are on average 23.3% of their frequencies, and would be 15.0% without four-phonon scattering. Four-phonon collisions make 26% of the scattering of those that carry the heat.", "Half of the heat is carried by phonons below 28 cm⁻¹, and nine tenths below 170, in a spectrum that reaches 285. Half is carried by free paths of over 3.5 nm, in modes that hold 1.3% of the heat capacity. Half is carried by phonons that are faster than 1.7 km/s, and half by those that live longer than 1.7 ps. These medians follow whichever modes still carry the heat, so more scattering can raise them.", "By frequency, in steps of 25 cm⁻¹ from zero, the shares of the heat are 47, 21, 10, 4, 7, 2, 1, 2, 2 and 4%, with 1% above 250. By branch, counted from the lowest at each wavevector, the first 6 carry 26, 22, 19, 1, 2 and 2%, and the other 15 together 28%.", "These are the 8 modes with the largest shares of the heat on this mesh of 1,690 wavevectors, each with its number of equivalent wavevectors, its frequency, speed and lifetime, and their joint share: branch 3 at q = (1/13, 0, 1/5), ×8, 18 cm⁻¹, 2.8 km/s, 8.9 ps, 3.9%; branch 3 at q = (1/13, 0, 0), ×4, 16 cm⁻¹, 3.1 km/s, 8.8 ps, 3.0%; branch 3 at q = (0, 0, 1/5), ×2, 14 cm⁻¹, 3.5 km/s, 16 ps, 2.4%; branch 2 at q = (1/13, 0, 1/5), ×8, 12 cm⁻¹, 2.1 km/s, 8.8 ps, 2.2%; branch 1 at q = (1/13, 0, 0), ×4, 4 cm⁻¹, 1.0 km/s, 55 ps, 2.0%; branch 1 at q = (1/13, 1/13, 1/5), ×8, 13 cm⁻¹, 2.4 km/s, 6.3 ps, 1.7%; branch 2 at q = (1/13, 0, 2/5), ×8, 16 cm⁻¹, 2.4 km/s, 7.1 ps, 1.7%; branch 2 at q = (1/13, 0, 3/5), ×8, 18 cm⁻¹, 2.4 km/s, 6.5 ps, 1.5%. The modes nearest Γ also stand for the longer waves that the mesh misses, so their shares, and those of the lowest frequencies, depend on the mesh. The four-phonon rates are sampled at random, so the lifetime and share of a mode that is scattered mostly that way can be far off.", "It would be 24% higher without four-phonon scattering, the same with one isotope of each element, and the same by relaxation times, which treat every collision as resisting the flow. Tunnelling between modes gives 38% of it, or 0.15 W/(m K), which is left out of the shares of the heat above. Our own correction for the longest sound waves, which phono3py's mesh samples poorly, gives 6% of the conductivity. In grains of 100 nm, whose walls scatter every phonon, it is 0.37 W/(m K), or 92% as much. Of the heat in those grains, tunnelling aside, half is carried below 30 cm⁻¹ and nine tenths below 182, and the lowest three branches carry 63%. With the bulk crystal's tunnelling, the conductivity within such a grain is 0.40 W/(m K) along a, 0.40 along b and 0.32 along c. Tunnelling isn't calculated again for the mean values without four-phonon scattering, with one isotope of each element and in grains, but is held at 0.15 W/(m K).", "By the fitted force constants, the lowest optical mode at Γ is 45 cm⁻¹, moving the atoms mostly perpendicular to c, with 96% of its kinetic energy on Cs; and the lowest mode of the waves that double the cell, at the zone-boundary point q = (0, 0, 1), is 12 cm⁻¹, moving the atoms mostly perpendicular to c, with 49% of its kinetic energy on Cs, 28% on Cl (14% on Cl1 and 14% on Cl2) and 23% on Cd. Under 40 cm⁻¹ the fit can be off by tens of cm⁻¹, and can hide a weak instability.", "At 600 K its phonons are strongly damped. Heat then also shifts their frequencies, which is left out, and can change the value by a third or more.", "In its harmonic spectrum, by frozen waves, a mode at Γ or on the zone's boundary is too soft, beside the calculation's noise, to be sure of its frequency or that it's real.", "The remaining notes are on the crystal's structure and ground state.", "Learned potentials relaxed some other structures of this formula and put them higher, and DFT didn't calculate them, so one may still be lower."]}, "run_times": {"this_property": ["Drawing of randomly displaced supercells: 1 s on 4 vCPUs (AMD EPYC).", "r²SCAN+rVV10 single point, 88 runs: from 8 s (21 atoms, 4 k-points) to 19 s (35 atoms, 4 k-points) on 4 vCPUs (AMD EPYC), summing to 21 min.", "r²SCAN+rVV10 single point, 14 runs: from 8 s (35 atoms, 6 k-points) to 13 s (35 atoms, 2×2×2 k-mesh) on 16 vCPUs (AMD EPYC), summing to 2.3 min.", "r²SCAN DFPT permittivity and Born charges with their ground state (7 atoms, 36 k-points, further k-points of its own for the field's response): 17 s on 4 vCPUs (AMD EPYC).", "phono3py and FourPhonon, phonon Boltzmann transport with three-phonon scattering and randomly sampled four-phonon processes, after a fit of force constants to given forces (7 atoms, 1,690 three-phonon q-points): 4.2 min on 16 vCPUs (Intel Xeon).", "Together these used 3.2 vCPU-hours."]}}